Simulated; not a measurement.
{"formula": "ZrMnCoP2", "space_group": "I-4m2", "property": "plasma frequency and Fermi velocity", "method": {"name": "r²SCAN", "program": "The DFT code and BoltzTraP2 26.3.1", "known_error": "In our tests on 28 metals, its plasma frequencies missed the measured ones by 13% in the median and were mostly too high, most of all in the magnets Fe and FeSn, at 1.7 and 2.6 times the measured."}, "notes": ["BoltzTraP2 interpolated the bands from 278 irreducible k-points. The sums over the Fermi surface are at 300 K, without spin–orbit coupling. The plasma frequency is Drude's, unscreened. All electrons are taken to have one mean free path λ, which isn't calculated. Correlations that make electrons heavier are left out.", "The remaining notes are on the crystal's structure and ground state.", "r²SCAN puts the magnetic metals Cr, Fe and Co too low in energy beside many of their compounds, so one that has been made can seem unstable, most of all where that element is among its competing phases."], "structure": {"cell": {"a": 3.717, "c": 9.245}, "sites": [["Zr", "2a", 0, 0, 0], ["Mn", "2c", 0, 0.5, 0.25], ["Co", "2d", 0, 0.5, 0.75], ["P", "4e", 0, 0, 0.3744]], "relaxed_in": "r²SCAN", "starting_structure": "a calculated one from the Alexandria database"}, "values": {"plasma_frequency_eV": 3.79, "rms_fermi_velocity_1e5_m_per_s": 3.82, "resistivity_times_mean_free_path_1e-16_ohm_m2": 13.8, "lowest_plasma_frequency_eV": 3.43, "highest_plasma_frequency_eV": 4.42, "resistivity_times_mean_free_path_along_best_axis_1e-16_ohm_m2": 10.9, "resistivity_times_mean_free_path_along_worst_axis_1e-16_ohm_m2": 15.9}, "ground_state": {"method": "r²SCAN", "program": "dft", "energy_above_hull_meV_per_atom": 168, "magnetic_order": "none"}, "notes_on_the_results": {"notes": ["The plasma frequency is 3.43 eV in the ab plane and 4.42 along c, with a root mean square of 3.79. On their own k-mesh, these sums have 0.48 states per eV and atom at the Fermi level.", "The resistivity times λ is 15.9 × 10⁻¹⁶ Ω m² in the ab plane and 10.9 along c, with a harmonic mean of 13.8."]}, "run_times": {"this_property": ["r²SCAN single point with band energies, 3 runs (5 atoms, 864 k-points): from 13 s (bands at 108 k-points) to 23 s (bands at 320 k-points) on 4 vCPUs (Intel Xeon), summing to 55 s.", "BoltzTraP2, band interpolation and Boltzmann transport, 2 runs (5 atoms, 3 bands): 4 s (278 irreducible k-points) and 6 s (108 irreducible k-points) on 4 vCPUs (Intel Xeon).", "Together these used 4.3 vCPU-minutes."]}}